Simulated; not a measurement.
{"formula": "WFeRhPt", "space_group": "I-4m2", "property": "plasma frequency and Fermi velocity", "method": {"name": "r²SCAN", "program": "The DFT code and BoltzTraP2 26.3.1", "known_error": "In our tests on 28 metals, its plasma frequencies missed the measured ones by 13% in the median and were mostly too high, most of all in the magnets Fe and FeSn, at 1.7 and 2.6 times the measured."}, "notes": ["BoltzTraP2 interpolated the bands from 301 irreducible k-points. The sums over the Fermi surface are at 300 K, without spin–orbit coupling. The plasma frequency is Drude's, unscreened. All electrons are taken to have one mean free path λ, which isn't calculated. Correlations that make electrons heavier are left out.", "These are the figures of the magnetic order that is given, and can change much with that order.", "The remaining notes are on the crystal's structure and ground state.", "r²SCAN puts the magnetic metals Cr, Fe and Co too low in energy beside many of their compounds, so one that has been made can seem unstable, most of all where that element is among its competing phases.", "r²SCAN can give a metal moments that are too large, or that the real one lacks, and can choose the wrong order."], "values": {"plasma_frequency_eV": 4.86, "rms_fermi_velocity_1e5_m_per_s": 5.64, "resistivity_times_mean_free_path_1e-16_ohm_m2": 12.4, "lowest_plasma_frequency_eV": 4.79, "highest_plasma_frequency_eV": 4.9, "resistivity_times_mean_free_path_along_best_axis_1e-16_ohm_m2": 12.3, "resistivity_times_mean_free_path_along_worst_axis_1e-16_ohm_m2": 12.5, "spin_polarisation_of_current_percent": -23}, "structure": {"cell": {"a": 3.833, "c": 7.676}, "sites": [["W", "2a", 0, 0, 0], ["Fe", "2b", 0, 0, 0.5], ["Rh", "2c", 0, 0.5, 0.25], ["Pt", "2d", 0, 0.5, 0.75]], "relaxed_in": "r²SCAN", "starting_structure": "a calculated one from the Alexandria database"}, "ground_state": {"method": "r²SCAN", "program": "dft", "energy_above_hull_meV_per_atom": 34, "magnetic_order": "ferromagnetic"}, "notes_on_the_results": {"notes": ["The plasma frequency is 4.90 eV in the ab plane and 4.79 along c, with a root mean square of 4.86.", "The resistivity times λ is 12.3 × 10⁻¹⁶ Ω m² in the ab plane and 12.5 along c, with a harmonic mean of 12.4.", "The mean plasma frequency is 3.01 eV for the majority spin and 3.81 eV for the minority spin, which add in squares. In these sums the two spins have 0.16 and 0.24 states per eV and atom, with root-mean-square velocities of 5.47 and 5.74 × 10⁵ m/s. With one relaxation time, the current's spin polarisation is 23%, in favour of the minority spin."]}, "run_times": {"this_property": ["r²SCAN single point with band energies, 3 runs (4 atoms, 3,456 k-points, spin-polarised): from 14 s (bands at 163 k-points) to 19 s (bands at 320 k-points) on 16 vCPUs (AMD EPYC), summing to 49 s.", "BoltzTraP2, band interpolation and Boltzmann transport, 2 runs (4 atoms, 10 bands): 13 s (163 irreducible k-points) and 15 s (301 irreducible k-points) on 4 vCPUs (AMD EPYC).", "Together these used 15 vCPU-minutes."]}}